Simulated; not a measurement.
{"step": "Ni(CO)3* → Ni(CO)2* + CO*", "face": "δ-Ni₂Si(100)", "about": "Part of a network of reactions for the thermal atomic layer deposition of Ni2Si on itself. The slab was cut from the crystal at rev-vdW-DF2's lattice (a = 5.016, b = 3.715, c = 7.040 Å), and is 6.9 Å thick, with its lowest 44% of atoms held and Ni outermost. In rev-vdW-DF2 it had the lowest surface energy, by only 1 to 3%, of 57 endings of 9 low-index faces that aren't polar, each in its smallest cell, at chemical potentials midway between those of the film's equilibria with its two neighbouring solids. In rev-vdW-DF2's tests of this slab with Cl, CO and an adatom, a finer k-mesh than the energies' moved an energy of adsorption by up to 0.007 eV (0.5%), a wider cell (where the site was the same) by 0.009 eV (0.7%), and more held layers by 0.07 eV (5.0%), where the percentages are of those energies' mean size. The film is taken to be this form of the crystal, though it may grow in another, or be amorphous.", "method": "Plane-wave PAW DFT in our DFT code. rev-vdW-DF2 made the structures and vibrations, from starts that learned potentials proposed, and r²SCAN+rVV10, optB88-vdW and RPBE are single points on those structures. optB88-vdW is close kin to rev-vdW-DF2, so their agreement shows little, and RPBE has no dispersion, so it binds large fragments too weakly. A star marks what is adsorbed. Each fragment is alone in its cell on a clean face, where a film that grows is crowded and rough. Energies are electronic, with no zero-point energy unless they say so. The slab is Ni48Si24, with its lowest 32 atoms held, in a cell of 1.05 nm² by 22.5 Å, with a dipole correction. Its k-mesh is 2×2 shifted for structures and 3×3 for energies, which are extrapolated from a Gaussian smearing of 0.2 eV. Each energy had a search for lower electronic states. rev-vdW-DF2's also tested for a magnet, and the other methods have spin only where it found one. Wavenumbers are with the slab held still, so by the reduced mass the stretch of a bond to one of its atoms is too low, by up to about half where that atom is much the lighter. Reactants and products are each at their lowest found, and apart, from runs that aren't among those timed here. Atoms count as bonded within 1.22 times the sum of their covalent radii plus 0.1 Å, and hollows of different stacking aren't told apart.", "search": "The learned potential PET-MAD began 18 scans and 40 guesses with the bonds half made, and refined the lowest, which it also tried at 24 other places. Another learned potential climbed from 32 copies of the lowest tops. DFT tried 1 of the lowest paths, and a lower one may exist. Moves between sites and conformers are taken to be faster than the step. One calculator jumped between all these structures, which is the likely cause of any warning on its trajectory's energy.", "known_errors": ["Against 15 barriers of small molecules on Ru, Rh, Ir and NiAl, derived from measurements (three are those of functionals that match molecular beams, one of them RPBE), the mean absolute error was 0.41 eV (46% of the mean size) in rev-vdW-DF2, 0.50 (55%) in r²SCAN+rVV10, 0.35 (39%) in optB88-vdW and 0.16 (18%) in RPBE. On average rev-vdW-DF2 put the 7 from the gas 0.56 eV (77%) too low, the 5 splittings on the surface 0.29 eV (31%) too low and the 3 recombinations 0.28 eV (22%) too high. In rev-vdW-DF2, 29 differences between them of over 0.2 eV (0.87 on average) were 58% off, and 86% had the right sign. So rev-vdW-DF2 missed our pass mark (0.2 eV and 25%, with differences under 50% off and 85% right in sign). RPBE met it. Trends between faces are barely tested. No measured case had a halogen, a precursor or a large ligand, or was on Mo or a silicide.", "In all 26 whole reactions that were checked against tabulated enthalpies (of metal halides, carbonyls and RuO₄), all four methods put the way from the gaseous precursor to the film too far uphill, by a mean 1.6 to 1.9 eV a molecule (47% to 57% of the mean size). Their spread doesn't show this error, and how it's shared among the steps is unknown.", "A random 162 steps were searched again on PET-MAD alone, about three times as hard and from another seed. In rev-vdW-DF2 its top was over 0.1 eV lower (about 14% of a typical barrier) in 24, and that much higher in 11. Only 10 of the lower ones were converged saddles that lead to the products, and those were at most 0.5 eV lower.", "As a test of the program alone, VASP made r²SCAN+rVV10 single points on the same structures for 1099 steps of smaller fragments without spin. Its barriers differed from our DFT code's by a mean 0.004 eV (0.6% of their mean size), and by at most 0.03."], "outcome": "The top is a saddle that was converged on DFT's forces, with a negative curvature along its mode. DFT relaxations from its two sides gave the structures before and after it. Those could stop at 0.05 eV/Å, so either may be a shelf and no true minimum.", "top_above_the_reactants_eV": {"rev-vdW-DF2": 0.37, "r²SCAN+rVV10": 0.46, "optB88-vdW": 0.33, "RPBE": 0.28, "range": "0.18 eV, 50% of their mean size (0.13 eV without RPBE)"}, "reaction_energy_eV": {"rev-vdW-DF2": -0.22, "r²SCAN+rVV10": -0.23, "optB88-vdW": -0.18, "RPBE": -0.34, "range": "0.16 eV, 66% of their mean size (0.05 eV without RPBE)", "signs": "agree"}, "rates": {"about": "By transition-state theory, at kT/h over the highest in free energy of the top and the two sides, with no tunnelling, diffusion or count of equivalent paths. Where two fragments meet, a constant is per site, and is to be multiplied by both coverages. The adsorbate's atoms vibrate harmonically on a rigid slab, with imaginary modes and those under 50 cm⁻¹ raised to that, which understates the entropy of what is loosely bound.", "°C": [200, 300, 400], "forward": {"rev-vdW-DF2_zero_point_change_to_the_top_eV": -0.01, "rev-vdW-DF2_prefactor_over_the_top_at_300_°C_per_s": "1.0e+13", "log10_rate_constant_per_s": {"rev-vdW-DF2": [9.1, 9.8, 10.3], "r²SCAN+rVV10": [8.2, 9.1, 9.7], "optB88-vdW": [9.6, 10.2, 10.7], "RPBE": [10.2, 10.7, 11.1], "range": [2.0, 1.6, 1.4], "range_without_RPBE": [1.4, 1.1, 1.0]}}, "backward": {"rev-vdW-DF2_zero_point_change_to_the_top_eV": -0.02, "rev-vdW-DF2_prefactor_over_the_top_at_300_°C_per_s": "4.8e+12", "log10_rate_constant_per_s": {"rev-vdW-DF2": [6.6, 7.7, 8.4], "r²SCAN+rVV10": [5.5, 6.7, 7.7], "optB88-vdW": [7.5, 8.4, 9.1], "RPBE": [6.3, 7.4, 8.2], "range": [2.0, 1.7, 1.4], "range_without_RPBE": [2.0, 1.7, 1.4]}}}, "in_rev-vdW-DF2": {"apart": {"Ni(CO)3*": "Ni to 3 Ni and 1 Si; C to 1 Ni (×3)", "Ni(CO)2*": "Ni to 2 Ni and 1 Si; C to 1 Ni (×2)", "CO*": "C to 1 Ni"}, "along_the_path": {"before": {"eV_against_the_top_on_the_structures_mesh": -0.36, "parting_Ni1–C2_Å": 1.95, "bonded": "Ni to 3 Ni and 1 Si; C to 1 Ni (×3)"}, "top": {"eV_against_the_top_on_the_structures_mesh": 0.0, "parting_Ni1–C2_Å": 3.56, "bonded": "Ni to 3 Ni and 1 Si; C to 1 Ni (×3)"}, "after": {"eV_against_the_top_on_the_structures_mesh": -0.09, "parting_Ni1–C2_Å": 3.77, "bonded": "Ni to 3 Ni and 1 Si; C to 1 Ni (×3)"}}, "at_the_top": {"bonds_to_the_slab_Å": {"Ni1–Ni(s)": [2.31, 2.33, 2.72], "Ni1–Si(s)": [2.34], "C2–Ni(s)": [1.77], "C4–Ni(s)": [1.87], "C6–Ni(s)": [1.85]}, "own_bonds_Å": {"C2–O3": 1.15, "Ni1–C4": 1.89, "C4–O5": 1.17, "Ni1–C6": 1.91, "C6–O7": 1.17}, "bader_charge_e": -0.52, "bader_charges_e": {"Ni1": 0.2, "C2": 0.94, "O3": -1.09, "C4": 0.78, "O5": -1.05, "C6": 0.77, "O7": -1.05}, "work_function_eV": {"clean": 4.95, "with_it": 5.54}, "d_band_centre_of_the_bonded_atoms_when_clean_eV": -1.55, "largest_move_of_a_slab_atom_Å": 0.46, "wavenumbers_cm-1": "114i 35 41 47 71 106 122 128 220 238 285 355 362 374 383 388 396 415 1870 1893 2018", "structure_Å": "Ni1 0.00 0.00 1.24; C2 3.46 0.76 1.51; O3 3.65 0.85 2.65; C4 -1.17 1.31 1.94; O5 -1.49 1.74 2.98; C6 1.03 -1.44 1.95; O7 1.14 -1.95 3.00; Ni(s) -0.59 -0.66 -1.34; Si(s) 0.94 0.94 -0.69; Ni(s) 1.47 -1.44 0.15; Ni(s) -1.42 1.41 0.09; Ni(s) 3.19 0.59 -0.23"}}, "run_times": ["a search for a fragment's poses with the learned potential PET-MAD (79 atoms): 1,179 s on 16 vCPUs (AMD EPYC).", "a search for a step's saddles with the learned potential PET-MAD (79 atoms): 2,256 s on 16 vCPUs (AMD EPYC).", "rev-vdW-DF2 search for a saddle and its ends in our DFT code, with the learned potential PET-MAD choosing the steps, 2 runs (79 atoms): 264 to 541 s each on 16 vCPUs (AMD EPYC).", "rev-vdW-DF2 relaxation of a slab in our DFT code (72 atoms): 23 s on 16 vCPUs (AMD EPYC).", "rev-vdW-DF2 single point on a slab in our DFT code, with a search for lower electronic states, 3 runs (72 to 79 atoms): 21 to 200 s each on 16 vCPUs (AMD EPYC).", "r²SCAN+rVV10 single point on a slab in our DFT code, with a search for lower electronic states, 2 runs (72 to 79 atoms): 89 to 141 s each on 16 vCPUs (AMD EPYC).", "optB88-vdW single point on a slab in our DFT code, with a search for lower electronic states, 2 runs (72 to 79 atoms): 32 to 40 s each on 16 vCPUs (AMD EPYC).", "RPBE single point on a slab in our DFT code, with a search for lower electronic states, 2 runs (72 to 79 atoms): 26 to 32 s each on 16 vCPUs (AMD EPYC).", "searches for saddles and their ends with a learned potential, and not DFT (79 atoms): 16 s on one shared H100.", "rev-vdW-DF2 force constants of an adsorbate by finite differences in our DFT code, 2 runs (79 atoms): 202 to 230 s each on 16 vCPUs (AMD EPYC)."]}